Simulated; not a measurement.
{"series": "Defects on O's site in Al2O3, at a charge of +4, as scatterers of heat", "what_changes": "the guest", "about": "These values are gathered from the members' own records, and the series may have further members that aren't given here. A pair of members is compared in the methods that have both. The methods disagree on it if two put it in opposite orders, each by more than any stated margin, and it's otherwise too close to tell if one is within that margin. Signs are counted likewise. A percentage is null where the mean size is within the margin. Agreement between methods doesn't show that they're right.", "quantities": [{"quantity": "the thermal resistivity that 1e20 defects per cm³ add at 300 K, in m K/kW", "methods_and_checks": ["Each value is from VASP's force constants in that method, our T-matrix for one defect, and phono3py's Boltzmann equation, with our own sum over the three lowest branches. HSE06 and PBEsol take part of their force constants from r²SCAN, so the three aren't independent. Scattering by free carriers is left out, and for dopants that give them the measured added resistivity is typically four times r²SCAN's. For other impurities r²SCAN's is typically off by a factor of 1.6, either way. Both missed our pass mark of 1.5. Defects nearly always lower the conductivity, so the tally of signs says little here."], "members": [{"member": "C", "note": "In r²SCAN the guest has moved 1.4 Å off the site of the O that it replaces, so it isn't a plain substitution, and is more like an interstitial beside a vacancy.", "r²SCAN": 14.9, "HSE06": 15.3, "PBEsol": 16.2}, {"member": "Si", "note": "In r²SCAN the guest has moved 1.2 Å off the site of the O that it replaces, so it isn't a plain substitution, and is more like an interstitial beside a vacancy.", "r²SCAN": 15.7, "HSE06": 16.2, "PBEsol": 17.3}, {"member": "S", "note": "In r²SCAN the guest has moved 1.3 Å off the site of the O that it replaces, so it isn't a plain substitution, and is more like an interstitial beside a vacancy.", "r²SCAN": 15.7, "HSE06": 16.1, "PBEsol": 16.6}, {"member": "Se", "note": "In r²SCAN the guest has moved 1.2 Å off the site of the O that it replaces, so it isn't a plain substitution, and is more like an interstitial beside a vacancy.", "r²SCAN": 19.7, "HSE06": 20.0, "PBEsol": 20.8}], "agreement": {"all methods": {"on_each_member's_sign": {"agree": 4, "disagree": 0}, "on_each_pair's_order": {"agree": 5, "disagree": 0, "too_close_to_tell": 1}}, "HSE06 against r²SCAN": {"on_each_member's_sign": {"agree": 4, "disagree": 0}, "on_each_pair's_order": {"agree": 5, "disagree": 0, "too_close_to_tell": 1}, "mean_difference": 0.4, "mean_absolute_difference_as_percent_of_the_mean_size": 2.4, "mean_absolute_difference_in_changes_between_members_as_percent_of_their_mean_size": 4.2}, "PBEsol against r²SCAN": {"on_each_member's_sign": {"agree": 4, "disagree": 0}, "on_each_pair's_order": {"agree": 5, "disagree": 0, "too_close_to_tell": 1}, "mean_difference": 1.23, "mean_absolute_difference_as_percent_of_the_mean_size": 7.4, "mean_absolute_difference_in_changes_between_members_as_percent_of_their_mean_size": 16.0}}}, {"quantity": "the fall in the conductivity, as a mean over directions, at 300 K with 1e20 defects per cm³, in per cent", "methods_and_checks": ["Each value is from VASP's force constants in that method, our T-matrix for one defect, and phono3py's Boltzmann equation, with our own sum over the three lowest branches. HSE06 and PBEsol take part of their force constants from r²SCAN, so the three aren't independent. Scattering by free carriers is left out, and for dopants that give them the measured added resistivity is typically four times r²SCAN's. For other impurities r²SCAN's is typically off by a factor of 1.6, either way. Both missed our pass mark of 1.5. Defects nearly always lower the conductivity, so the tally of signs says little here."], "members": [{"member": "C", "note": "In r²SCAN the guest has moved 1.4 Å off the site of the O that it replaces, so it isn't a plain substitution, and is more like an interstitial beside a vacancy.", "r²SCAN": 36.6, "HSE06": 35.9, "PBEsol": 36.8}, {"member": "Si", "note": "In r²SCAN the guest has moved 1.2 Å off the site of the O that it replaces, so it isn't a plain substitution, and is more like an interstitial beside a vacancy.", "r²SCAN": 37.9, "HSE06": 37.3, "PBEsol": 38.3}, {"member": "S", "note": "In r²SCAN the guest has moved 1.3 Å off the site of the O that it replaces, so it isn't a plain substitution, and is more like an interstitial beside a vacancy.", "r²SCAN": 37.9, "HSE06": 37.1, "PBEsol": 37.4}, {"member": "Se", "note": "In r²SCAN the guest has moved 1.2 Å off the site of the O that it replaces, so it isn't a plain substitution, and is more like an interstitial beside a vacancy.", "r²SCAN": 43.3, "HSE06": 42.4, "PBEsol": 42.8}], "agreement": {"margin": 1.0, "all methods": {"on_each_member's_sign": {"agree": 4, "disagree": 0}, "on_each_pair's_order": {"agree": 4, "disagree": 0, "too_close_to_tell": 2}}, "HSE06 against r²SCAN": {"on_each_member's_sign": {"agree": 4, "disagree": 0}, "on_each_pair's_order": {"agree": 5, "disagree": 0, "too_close_to_tell": 1}, "mean_difference": -0.75, "mean_absolute_difference_as_percent_of_the_mean_size": 1.9, "mean_absolute_difference_in_changes_between_members_as_percent_of_their_mean_size": 5.0}, "PBEsol against r²SCAN": {"on_each_member's_sign": {"agree": 4, "disagree": 0}, "on_each_pair's_order": {"agree": 4, "disagree": 0, "too_close_to_tell": 2}, "mean_difference": -0.1, "mean_absolute_difference_as_percent_of_the_mean_size": 1.0, "mean_absolute_difference_in_changes_between_members_as_percent_of_their_mean_size": 16.9}}}, {"quantity": "the guest's mean stiffness against being moved alone, as a change in per cent from that of the atom that it replaces", "methods_and_checks": ["Each value is from VASP's force constants in that method, our T-matrix for one defect, and phono3py's Boltzmann equation, with our own sum over the three lowest branches. HSE06 and PBEsol take part of their force constants from r²SCAN, so the three aren't independent. Scattering by free carriers is left out, and for dopants that give them the measured added resistivity is typically four times r²SCAN's. For other impurities r²SCAN's is typically off by a factor of 1.6, either way. Both missed our pass mark of 1.5."], "members": [{"member": "C", "note": "In r²SCAN the guest has moved 1.4 Å off the site of the O that it replaces, so it isn't a plain substitution, and is more like an interstitial beside a vacancy.", "r²SCAN": 63.0, "HSE06": 77.0, "PBEsol": 74.0}, {"member": "Si", "note": "In r²SCAN the guest has moved 1.2 Å off the site of the O that it replaces, so it isn't a plain substitution, and is more like an interstitial beside a vacancy.", "r²SCAN": 32.0, "HSE06": 35.0, "PBEsol": 31.0}, {"member": "S", "note": "In r²SCAN the guest has moved 1.3 Å off the site of the O that it replaces, so it isn't a plain substitution, and is more like an interstitial beside a vacancy.", "r²SCAN": 43.0, "HSE06": 53.0, "PBEsol": 45.0}, {"member": "Se", "note": "In r²SCAN the guest has moved 1.2 Å off the site of the O that it replaces, so it isn't a plain substitution, and is more like an interstitial beside a vacancy.", "r²SCAN": 30.0, "HSE06": 38.0, "PBEsol": 31.0}], "agreement": {"margin": 2.0, "all methods": {"on_each_member's_sign": {"agree": 4, "disagree": 0}, "on_each_pair's_order": {"agree": 5, "disagree": 0, "too_close_to_tell": 1}}, "HSE06 against r²SCAN": {"on_each_member's_sign": {"agree": 4, "disagree": 0}, "on_each_pair's_order": {"agree": 5, "disagree": 0, "too_close_to_tell": 1}, "mean_difference": 8.75, "mean_absolute_difference_as_percent_of_the_mean_size": 20.8, "mean_absolute_difference_in_changes_between_members_as_percent_of_their_mean_size": 31.8}, "PBEsol against r²SCAN": {"on_each_member's_sign": {"agree": 4, "disagree": 0}, "on_each_pair's_order": {"agree": 5, "disagree": 0, "too_close_to_tell": 1}, "mean_difference": 3.25, "mean_absolute_difference_as_percent_of_the_mean_size": 8.9, "mean_absolute_difference_in_changes_between_members_as_percent_of_their_mean_size": 33.6}}}]}